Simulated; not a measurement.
{"formula": "MgGa2SiN4", "space_group": "I-42m", "property": "Bader charges", "method": {"name": "r²SCAN, with Bader's analysis of the density", "program": "our DFT code", "known_error": "In our tests on over 100 crystals, our DFT code's and VASP's mean charges of an element differed by 0.01 e in the median, and by about 0.3 e at most, in perchlorates, where our DFT code's match a calculation with all the electrons."}, "notes": ["A Bader charge is not an oxidation state: in a salt it's usually smaller, and in an alloy it also counts how the atoms share the space.", "Our own script averages the atoms' charges, and gives any maximum of the density on a bond between two like atoms of a non-metal or metalloid to those atoms.", "The remaining notes are on the crystal's structure and ground state.", "The gap in r²SCAN is typically 20 to 30% too narrow, by our tests."], "values": {"mean_charges_e": {"Mg": 1.7, "Ga": 1.63, "Si": 3.16, "N": -2.03}, "mean_basin_volumes_Å3": {"Mg": 5.1, "Ga": 9.4, "Si": 3.3, "N": 15.1}}, "structure": {"cell": {"a": 4.538, "c": 8.505}, "sites": [["Mg", "2a", 0, 0, 0], ["Ga", "4d", 0, 0.5, 0.25], ["Si", "2b", 0, 0, 0.5], ["N", "8i", 0.2212, 0.2212, 0.3793]], "relaxed_in": "r²SCAN", "starting_structure": "a calculated one from the Alexandria database"}, "ground_state": {"method": "r²SCAN", "program": "our DFT code", "energy_above_hull_meV_per_atom": 29, "magnetic_order": "none"}, "run_times": {"this_property": ["Our DFT code, r²SCAN single point with Bader charges (8 atoms, 432 k-points): 6 s on 4 vCPUs (AMD EPYC)."]}}